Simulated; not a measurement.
{"material": "amorphous Si₀.₉Al₀.₁O₁.₉₅ on InAs", "family": "amorphous insulators on silicon, germanium and other cubic channels", "design": {"channel": "InAs", "host": "Si", "guest": "Al", "share": 0.1, "nitrogen": 0}, "what": "one periodic stack of amorphous Si₀.₉Al₀.₁O₁.₉₅ and InAs(001), with two interfaces", "formula": "Al6In48As40O127Si53", "method": "A stack is periodic, with two abrupt interfaces on InAs(001), and has no native oxide, interlayer, hydrogen or fixed charge. Both of the channel's faces end in In. The insulator has just enough extra anions to take the electrons of the faces' cut bonds. The insulator was melted and quenched between the faces by the learned potential PET-MAD, with every mass set to 25 u, under restraints that keep the channel whole, its back bonds free of anions, the anions apart and the film unpolarised. Then r²SCAN relaxed it for up to about eight steps at one k-point, with the channel's inner planes held, and lined up the two sides by the potentials at their atoms. The insulator's edges are medians over 6 cells of the glass alone, which PET-MAD quenched and r²SCAN relaxed. They are from PBE0 with 1/ε∞ of exact exchange, in one snapshot of PET-MAD's zero-point and 300 K vibrations. The channel's edges are HSE06's at r²SCAN's lattice, with the valence edge raised as spin–orbit coupling raises r²SCAN's. The code is our DFT code, but for the channel's lattice and spin–orbit shift and the glass's ε∞, which are VASP's.", "check_against_measurements": {"summary": "This method failed its check, against internal photoemission from one group on 12 channels and photoemission from seven groups on silicon. Between channels, a change in the insulator's conduction edge over the channel's valence edge was 0.68 eV off (root mean square), where 0.5 was allowed and predicting no change gives 0.70. A change of insulator was 0.69 eV off for electrons, against 0.64, and 0.87 for holes, against 0.92. Without silica, both were about twice as far off as predicting no change. Against internal photoemission, the conduction edges of insulators other than silica lay 0.5 eV too low on silicon, on average, and 0.5 eV too high on germanium. Barriers for holes were 0.7 eV too high on average, and Al₂O₃'s and HfO₂'s on silicon 0.9 to 2.3 eV too high. Nine of the alloy channels weren't compared, SiGe among them. The channel's gap, which the barrier for electrons subtracts, is unchecked, as are the density, the permittivity and the bonds.", "properties": {}}, "caveats": ["The potential feels no long-range field, and it sets where the ions near the interface end up, and so the interface's dipole. Melting eight pairs again in r²SCAN moved their mean barriers by up to 0.7 eV, and the standard errors leave that out.", "A stack has a gap if r²SCAN gives it over 0.3 eV at its one k-point. The others are averaged in, and the mean is unsound if they are the majority.", "By our own rule, a cell is partly crystallised if its cations' strongest Bragg peak is over half a perfect crystal's. Glassy ones have 0.15 to 0.4 of it, and some lie between.", "The hybrid's gaps of these glasses can miss those of real films by about 2 eV either way. Silica's is 9.9 eV against a measured 8.9 (Afanas'ev and Stesmans, 2000)."], "this_stack": {"electron_barrier_ev": 6.181, "hole_barrier_ev": 2.899, "r2scan_gap_at_one_k_point_ev": 1.054}, "mean_of_all_stacks": {"electron_barrier_ev": 5.261, "hole_barrier_ev": 3.821, "percent_with_a_gap": 100.0}, "partly_crystallised": false, "strongest_bragg_peak_of_the_cations": 0.17, "mean_atom_of_the_channel_faces": {"bonds_to_insulator_anions": 2.25, "bonds_to_insulator_cations": 0.375, "bonds_along_the_face": 0.0, "share_with_under_four_bonds": 0.062}, "largest_force_left_ev_angstrom": 0.063, "quench_ps": 13.8, "structure_from_learned_potential": {"lattice_angstrom": [[12.219, 0.0, 0.0], [0.0, 12.219, 0.0], [0.0, 0.0, 35.034]], "sites_fractional": [["In", 0.003, 0.9928, 0.436], ["In", 0.2889, 0.2731, 0.4281], ["In", 0.0486, 0.5159, 0.4409], ["In", 0.2417, 0.7433, 0.442], ["In", 0.5452, 0.0017, 0.4381], ["In", 0.7475, 0.2473, 0.4227], ["In", 0.501, 0.5276, 0.4323], ["In", 0.7759, 0.753, 0.4204], ["As", 0.1377, 0.3788, 0.3904], ["As", 0.3979, 0.1161, 0.3958], ["As", 0.1365, 0.8774, 0.3933], ["As", 0.3682, 0.639, 0.3906], ["As", 0.6245, 0.3903, 0.3907], ["As", 0.89, 0.1224, 0.3881], ["As", 0.6373, 0.8772, 0.3866], ["As", 0.8939, 0.6021, 0.3923], ["In", 0.0095, 0.2567, 0.3475], ["In", 0.2562, 0.0043, 0.3496], ["In", 0.0067, 0.7517, 0.3502], ["In", 0.2541, 0.5053, 0.3469], ["In", 0.5025, 0.2524, 0.3487], ["In", 0.7603, 0.0073, 0.3452], ["In", 0.5002, 0.7523, 0.3474], ["In", 0.7557, 0.503, 0.3466], ["As", 0.125, 0.125, 0.3052], ["As", 0.375, 0.375, 0.3052], ["As", 0.125, 0.625, 0.3052], ["As", 0.375, 0.875, 0.3052], ["As", 0.625, 0.125, 0.3052], ["As", 0.875, 0.375, 0.3052], ["As", 0.625, 0.625, 0.3052], ["As", 0.875, 0.875, 0.3052], ["In", 0.0, 0.0, 0.2616], ["In", 0.25, 0.25, 0.2616], ["In", 0.0, 0.5, 0.2616], ["In", 0.25, 0.75, 0.2616], ["In", 0.5, 0.0, 0.2616], ["In", 0.75, 0.25, 0.2616], ["In", 0.5, 0.5, 0.2616], ["In", 0.75, 0.75, 0.2616], ["As", 0.125, 0.375, 0.218], ["As", 0.375, 0.125, 0.218], ["As", 0.125, 0.875, 0.218], ["As", 0.375, 0.625, 0.218], ["As", 0.625, 0.375, 0.218], ["As", 0.875, 0.125, 0.218], ["As", 0.625, 0.875, 0.218], ["As", 0.875, 0.625, 0.218], ["In", 0.0, 0.25, 0.1744], ["In", 0.25, 0.0, 0.1744], ["In", 0.0, 0.75, 0.1744], ["In", 0.25, 0.5, 0.1744], ["In", 0.5, 0.25, 0.1744], ["In", 0.75, 0.0, 0.1744], ["In", 0.5, 0.75, 0.1744], ["In", 0.75, 0.5, 0.1744], ["As", 0.125, 0.125, 0.1308], ["As", 0.375, 0.375, 0.1308], ["As", 0.125, 0.625, 0.1308], ["As", 0.375, 0.875, 0.1308], ["As", 0.625, 0.125, 0.1308], ["As", 0.875, 0.375, 0.1308], ["As", 0.625, 0.625, 0.1308], ["As", 0.875, 0.875, 0.1308], ["In", 0.9987, 0.0029, 0.0878], ["In", 0.2515, 0.2535, 0.0862], ["In", 0.0026, 0.4983, 0.0877], ["In", 0.2517, 0.7503, 0.086], ["In", 0.4952, 0.001, 0.0872], ["In", 0.7484, 0.2534, 0.0881], ["In", 0.494, 0.5022, 0.088], ["In", 0.7572, 0.7465, 0.0905], ["As", 0.1396, 0.3946, 0.0432], ["As", 0.373, 0.1259, 0.0406], ["As", 0.1213, 0.8797, 0.0424], ["As", 0.3757, 0.625, 0.0419], ["As", 0.6152, 0.3733, 0.0458], ["As", 0.888, 0.1431, 0.0454], ["As", 0.6409, 0.8826, 0.0514], ["As", 0.8772, 0.6268, 0.0455], ["In", 0.0202, 0.2623, 0.0026], ["In", 0.2268, 0.0192, 0.998], ["In", 0.9835, 0.7648, 0.0016], ["In", 0.247, 0.5241, 0.9908], ["In", 0.5004, 0.2546, 0.9988], ["In", 0.7497, 0.0228, 0.0098], ["In", 0.5334, 0.7387, 0.0119], ["In", 0.7458, 0.4985, 0.0076], ["Si", 0.9264, 0.9779, 0.8275], ["O", 0.6205, 0.8451, 0.8604], ["O", 0.423, 0.3849, 0.4515], ["O", 0.6492, 0.2711, 0.5667], ["O", 0.725, 0.8215, 0.9257], ["O", 0.7546, 0.8576, 0.5137], ["O", 0.8325, 0.8998, 0.8071], ["O", 0.4729, 0.3695, 0.6081], ["Si", 0.9352, 0.4247, 0.9499], ["Si", 0.1069, 0.1473, 0.9235], ["Si", 0.4939, 0.7587, 0.4873], ["O", 0.5543, 0.9486, 0.63], ["O", 0.5016, 0.8608, 0.9209], ["O", 0.8616, 0.9194, 0.7253], ["O", 0.8023, 0.0602, 0.6737], ["O", 0.1062, 0.8283, 0.9192], ["O", 0.7374, 0.8637, 0.6614], ["O", 0.1674, 0.6895, 0.9731], ["O", 0.8452, 0.4985, 0.7117], ["O", 0.6677, 0.6034, 0.6891], ["O", 0.8794, 0.0748, 0.854], ["O", 0.5641, 0.7622, 0.7365], ["Si", 0.7887, 0.513, 0.8024], ["Si", 0.188, 0.2995, 0.7978], ["O", 0.3339, 0.427, 0.6637], ["O", 0.7744, 0.7032, 0.7408], ["O", 0.7528, 0.0076, 0.9485], ["O", 0.865, 0.0195, 0.4807], ["O", 0.4574, 0.3436, 0.5255], ["O", 0.2896, 0.4809, 0.5023], ["O", 0.5026, 0.5476, 0.6483], ["Al", 0.4332, 0.6539, 0.8232], ["O", 0.2486, 0.6962, 0.6348], ["O", 0.5832, 0.671, 0.9085], ["O", 0.3625, 0.7182, 0.4955], ["Si", 0.9835, 0.6676, 0.7853], ["O", 0.0417, 0.6376, 0.8941], ["O", 0.6267, 0.6114, 0.9792], ["O", 0.5721, 0.743, 0.6398], ["Si", 0.1117, 0.5956, 0.714], ["Si", 0.7143, 0.5566, 0.5705], ["O", 0.284, 0.8428, 0.6911], ["Si", 0.2834, 0.6621, 0.5927], ["O", 0.976, 0.8645, 0.5202], ["O", 0.1113, 0.6592, 0.4567], ["Si", 0.4631, 0.1385, 0.9174], ["O", 0.9267, 0.9475, 0.9196], ["Al", 0.5516, 0.3686, 0.5607], ["O", 0.9875, 0.1853, 0.9097], ["Si", 0.3038, 0.0925, 0.628], ["Si", 0.9369, 0.6466, 0.9212], ["Si", 0.2229, 0.1662, 0.7266], ["Si", 0.8841, 0.1833, 0.8807], ["O", 0.3204, 0.25, 0.7134], ["O", 0.9658, 0.3218, 0.5801], ["Si", 0.9091, 0.9, 0.767], ["O", 0.341, 0.2196, 0.6326], ["Si", 0.7878, 0.4988, 0.8901], ["Si", 0.778, 0.1224, 0.488], ["O", 0.8883, 0.8378, 0.4525], ["O", 0.2045, 0.2252, 0.9099], ["O", 0.3521, 0.3765, 0.9802], ["O", 0.2313, 0.5562, 0.7276], ["O", 0.9807, 0.7901, 0.7691], ["O", 0.3594, 0.361, 0.8928], ["O", 0.7613, 0.114, 0.5322], ["Si", 0.407, 0.4781, 0.6299], ["O", 0.1243, 0.1867, 0.6984], ["Si", 0.3015, 0.5841, 0.8906], ["O", 0.5704, 0.9126, 0.7892], ["O", 0.8259, 0.2368, 0.4732], ["O", 0.871, 0.6193, 0.8034], ["O", 0.6958, 0.5863, 0.615], ["O", 0.1192, 0.7139, 0.6938], ["Si", 0.956, 0.3662, 0.8231], ["O", 0.8553, 0.3851, 0.9845], ["O", 0.0724, 0.6612, 0.8202], ["O", 0.3518, 0.7632, 0.5702], ["O", 0.4747, 0.8726, 0.4649], ["O", 0.2869, 0.8762, 0.9521], ["O", 0.9515, 0.1914, 0.6464], ["O", 0.8261, 0.4879, 0.5669], ["O", 0.9443, 0.9988, 0.6165], ["Si", 0.6106, 0.801, 0.9035], ["O", 0.8818, 0.6497, 0.6716], ["O", 0.099, 0.0054, 0.4835], ["O", 0.5441, 0.1603, 0.6274], ["O", 0.047, 0.3582, 0.9547], ["O", 0.0546, 0.5112, 0.6838], ["Si", 0.0942, 0.3667, 0.5886], ["O", 0.2033, 0.6522, 0.5542], ["Si", 0.1917, 0.7852, 0.6643], ["Al", 0.1713, 0.3945, 0.5086], ["O", 0.3683, 0.5907, 0.7861], ["Si", 0.4661, 0.2592, 0.638], ["Si", 0.6117, 0.62, 0.6483], ["O", 0.1699, 0.0912, 0.625], ["O", 0.693, 0.4868, 0.9221], ["O", 0.4054, 0.4372, 0.7354], ["Al", 0.0815, 0.974, 0.6094], ["Si", 0.3343, 0.9594, 0.7034], ["Si", 0.3692, 0.3782, 0.4951], ["O", 0.41, 0.583, 0.8658], ["Si", 0.4194, 0.9119, 0.9515], ["O", 0.6082, 0.4954, 0.5549], ["O", 0.2468, 0.2666, 0.8375], ["O", 0.0529, 0.4131, 0.4842], ["O", 0.6543, 0.1635, 0.9773], ["Si", 0.5953, 0.566, 0.936], ["O", 0.8928, 0.2813, 0.8508], ["O", 0.75, 0.4841, 0.847], ["Si", 0.0427, 0.9266, 0.8985], ["O", 0.4455, 0.9421, 0.7267], ["Si", 0.5461, 0.824, 0.8222], ["O", 0.1146, 0.1308, 0.9706], ["O", 0.1983, 0.8326, 0.5095], ["O", 0.8859, 0.4488, 0.6383], ["Si", 0.5143, 0.0478, 0.6037], ["O", 0.7732, 0.1299, 0.6055], ["Si", 0.5587, 0.8918, 0.7425], ["O", 0.5776, 0.6958, 0.8084], ["Si", 0.7636, 0.9521, 0.6956], ["Si", 0.0791, 0.5763, 0.8549], ["Al", 0.6458, 0.6693, 0.7626], ["O", 0.9519, 0.5579, 0.9558], ["O", 0.126, 0.0286, 0.9042], ["O", 0.9825, 0.0033, 0.7857], ["O", 0.8794, 0.416, 0.9079], ["O", 0.0457, 0.4957, 0.5913], ["O", 0.1217, 0.9647, 0.5617], ["O", 0.2983, 0.5126, 0.9314], ["O", 0.8675, 0.4089, 0.7925], ["O", 0.3449, 0.5443, 0.5969], ["O", 0.4204, 0.7966, 0.8321], ["O", 0.2033, 0.5413, 0.8635], ["O", 0.2391, 0.4132, 0.7832], ["O", 0.1759, 0.3476, 0.5543], ["O", 0.5592, 0.7822, 0.5268], ["O", 0.6542, 0.963, 0.7214], ["O", 0.5913, 0.0611, 0.5668], ["O", 0.2556, 0.0376, 0.7283], ["Si", 0.8707, 0.0949, 0.6351], ["Si", 0.6422, 0.8504, 0.6297], ["Si", 0.6945, 0.1494, 0.57], ["O", 0.8537, 0.8864, 0.9909], ["Si", 0.3905, 0.4013, 0.9361], ["O", 0.4959, 0.308, 0.6794], ["O", 0.2029, 0.1969, 0.7706], ["Si", 0.6822, 0.7871, 0.5445], ["O", 0.1382, 0.3203, 0.628], ["O", 0.7771, 0.1903, 0.9084], ["Si", 0.0987, 0.9236, 0.5198], ["O", 0.9164, 0.7581, 0.9448], ["O", 0.014, 0.9096, 0.8541], ["O", 0.1287, 0.8711, 0.6386], ["O", 0.5863, 0.0992, 0.9082], ["O", 0.7345, 0.6668, 0.5454], ["O", 0.498, 0.4793, 0.9382], ["O", 0.0054, 0.4691, 0.8474], ["Si", 0.9215, 0.4418, 0.5938], ["Si", 0.8315, 0.8847, 0.9442], ["O", 0.6848, 0.5345, 0.7763], ["O", 0.3834, 0.0453, 0.5938], ["O", 0.3892, 0.1542, 0.8798], ["O", 0.5559, 0.6622, 0.4634], ["O", 0.2688, 0.2855, 0.4866], ["O", 0.689, 0.8413, 0.5861], ["O", 0.4064, 0.0447, 0.945], ["Al", 0.089, 0.2081, 0.6518], ["Si", 0.8697, 0.8896, 0.4952], ["Si", 0.9251, 0.5195, 0.6745], ["Si", 0.3854, 0.3567, 0.7001], ["Si", 0.2762, 0.7451, 0.5317], ["Si", 0.3112, 0.5031, 0.7596], ["O", 0.032, 0.5952, 0.751], ["O", 0.4593, 0.8827, 0.9934], ["O", 0.669, 0.1048, 0.4592], ["O", 0.0578, 0.3078, 0.8036], ["O", 0.3521, 0.0283, 0.6643], ["Si", 0.6933, 0.121, 0.9349], ["O", 0.2808, 0.7074, 0.9069], ["Si", 0.2093, 0.7686, 0.9386], ["O", 0.8319, 0.6236, 0.8949], ["Si", 0.7915, 0.6227, 0.7056], ["Si", 0.2978, 0.2521, 0.8783], ["O", 0.4672, 0.2555, 0.9405]]}, "structure_after_r2scan": {"lattice_angstrom": [[12.219, 0.0, 0.0], [0.0, 12.219, 0.0], [0.0, 0.0, 35.034]], "sites_fractional": [["In", 0.9863, 0.9876, 0.4386], ["In", 0.2746, 0.2638, 0.424], ["In", 0.0589, 0.5162, 0.4481], ["In", 0.2444, 0.759, 0.4434], ["In", 0.5216, 0.9838, 0.4398], ["In", 0.7345, 0.2398, 0.4281], ["In", 0.4846, 0.5156, 0.433], ["In", 0.7696, 0.7436, 0.4185], ["As", 0.1283, 0.3812, 0.3904], ["As", 0.3922, 0.1102, 0.3946], ["As", 0.1283, 0.8812, 0.3944], ["As", 0.3598, 0.6368, 0.391], ["As", 0.62, 0.386, 0.3933], ["As", 0.8808, 0.1234, 0.3911], ["As", 0.6287, 0.8716, 0.388], ["As", 0.8959, 0.5954, 0.394], ["In", 0.0038, 0.2531, 0.3485], ["In", 0.2512, 0.0, 0.3494], ["In", 0.004, 0.7478, 0.3517], ["In", 0.2508, 0.5021, 0.3472], ["In", 0.5015, 0.2502, 0.3494], ["In", 0.7553, 0.0031, 0.3472], ["In", 0.4954, 0.746, 0.3481], ["In", 0.7538, 0.5009, 0.3483], ["As", 0.125, 0.125, 0.3052], ["As", 0.375, 0.375, 0.3052], ["As", 0.125, 0.625, 0.3052], ["As", 0.375, 0.875, 0.3052], ["As", 0.625, 0.125, 0.3052], ["As", 0.875, 0.375, 0.3052], ["As", 0.625, 0.625, 0.3052], ["As", 0.875, 0.875, 0.3052], ["In", 0.0, 0.0, 0.2616], ["In", 0.25, 0.25, 0.2616], ["In", 0.0, 0.5, 0.2616], ["In", 0.25, 0.75, 0.2616], ["In", 0.5, 0.0, 0.2616], ["In", 0.75, 0.25, 0.2616], ["In", 0.5, 0.5, 0.2616], ["In", 0.75, 0.75, 0.2616], ["As", 0.125, 0.375, 0.218], ["As", 0.375, 0.125, 0.218], ["As", 0.125, 0.875, 0.218], ["As", 0.375, 0.625, 0.218], ["As", 0.625, 0.375, 0.218], ["As", 0.875, 0.125, 0.218], ["As", 0.625, 0.875, 0.218], ["As", 0.875, 0.625, 0.218], ["In", 0.0, 0.25, 0.1744], ["In", 0.25, 0.0, 0.1744], ["In", 0.0, 0.75, 0.1744], ["In", 0.25, 0.5, 0.1744], ["In", 0.5, 0.25, 0.1744], ["In", 0.75, 0.0, 0.1744], ["In", 0.5, 0.75, 0.1744], ["In", 0.75, 0.5, 0.1744], ["As", 0.125, 0.125, 0.1308], ["As", 0.375, 0.375, 0.1308], ["As", 0.125, 0.625, 0.1308], ["As", 0.375, 0.875, 0.1308], ["As", 0.625, 0.125, 0.1308], ["As", 0.875, 0.375, 0.1308], ["As", 0.625, 0.625, 0.1308], ["As", 0.875, 0.875, 0.1308], ["In", 0.0003, 0.0003, 0.0864], ["In", 0.2468, 0.2578, 0.0865], ["In", 0.9941, 0.5046, 0.0886], ["In", 0.2471, 0.7561, 0.084], ["In", 0.4903, 0.0035, 0.0874], ["In", 0.747, 0.2538, 0.088], ["In", 0.4863, 0.5073, 0.0879], ["In", 0.7542, 0.7497, 0.0896], ["As", 0.1198, 0.3893, 0.0451], ["As", 0.3689, 0.131, 0.0422], ["As", 0.1175, 0.8823, 0.0373], ["As", 0.3611, 0.6195, 0.0404], ["As", 0.609, 0.3739, 0.0477], ["As", 0.8805, 0.1373, 0.045], ["As", 0.6276, 0.8766, 0.0507], ["As", 0.875, 0.6313, 0.044], ["In", 0.004, 0.2613, 0.0012], ["In", 0.223, 0.0366, 0.9965], ["In", 0.9762, 0.7621, 0.9946], ["In", 0.2099, 0.5213, 0.9928], ["In", 0.5116, 0.2434, 0.0002], ["In", 0.7455, 0.0107, 0.0103], ["In", 0.5241, 0.7288, 0.0106], ["In", 0.739, 0.5, 0.0101], ["Si", 0.9058, 0.9507, 0.8271], ["O", 0.5919, 0.8085, 0.8589], ["O", 0.3946, 0.3798, 0.4522], ["O", 0.6122, 0.2394, 0.5679], ["O", 0.6856, 0.8046, 0.9265], ["O", 0.7424, 0.8259, 0.5128], ["O", 0.8088, 0.8706, 0.8097], ["O", 0.433, 0.3359, 0.607], ["Si", 0.8997, 0.4094, 0.9481], ["Si", 0.0735, 0.1387, 0.922], ["Si", 0.4691, 0.7429, 0.4874], ["O", 0.5226, 0.9146, 0.6298], ["O", 0.4671, 0.8577, 0.9151], ["O", 0.8154, 0.8886, 0.728], ["O", 0.7658, 0.0245, 0.6742], ["O", 0.0686, 0.8235, 0.9274], ["O", 0.7043, 0.827, 0.6612], ["O", 0.132, 0.6704, 0.9707], ["O", 0.806, 0.4596, 0.7071], ["O", 0.6299, 0.5691, 0.6859], ["O", 0.8638, 0.0535, 0.8518], ["O", 0.5282, 0.7259, 0.7351], ["Si", 0.7575, 0.4819, 0.8001], ["Si", 0.1626, 0.281, 0.7995], ["O", 0.2951, 0.3952, 0.6625], ["O", 0.7396, 0.665, 0.7375], ["O", 0.7206, 0.9863, 0.9502], ["O", 0.8455, 0.0037, 0.4844], ["O", 0.4246, 0.3102, 0.5244], ["O", 0.2516, 0.4481, 0.5065], ["O", 0.4644, 0.5162, 0.6456], ["Al", 0.3966, 0.6309, 0.8186], ["O", 0.2184, 0.6694, 0.6355], ["O", 0.5314, 0.6596, 0.9152], ["O", 0.3425, 0.6964, 0.4981], ["Si", 0.9478, 0.6355, 0.7818], ["O", 0.9959, 0.6341, 0.8891], ["O", 0.6155, 0.594, 0.9789], ["O", 0.5418, 0.7089, 0.6349], ["Si", 0.0703, 0.5619, 0.7103], ["Si", 0.6766, 0.5253, 0.5673], ["O", 0.2328, 0.8165, 0.6935], ["Si", 0.2532, 0.6357, 0.5933], ["O", 0.9616, 0.8436, 0.5197], ["O", 0.114, 0.6651, 0.4545], ["Si", 0.4236, 0.1216, 0.9241], ["O", 0.8882, 0.9299, 0.9164], ["Al", 0.5153, 0.3364, 0.5605], ["O", 0.9468, 0.1655, 0.9126], ["Si", 0.2667, 0.0583, 0.6306], ["Si", 0.8933, 0.6309, 0.9174], ["Si", 0.1858, 0.1417, 0.7287], ["Si", 0.852, 0.158, 0.8798], ["O", 0.2845, 0.2224, 0.7145], ["O", 0.9191, 0.2811, 0.5773], ["Si", 0.8756, 0.8697, 0.7676], ["O", 0.3029, 0.1861, 0.6337], ["Si", 0.7427, 0.4752, 0.888], ["Si", 0.7518, 0.1003, 0.4911], ["O", 0.8782, 0.8317, 0.4514], ["O", 0.1589, 0.2198, 0.9024], ["O", 0.2874, 0.3732, 0.9779], ["O", 0.1924, 0.5295, 0.7234], ["O", 0.9451, 0.7586, 0.7663], ["O", 0.3304, 0.3491, 0.8979], ["O", 0.7221, 0.0796, 0.5339], ["Si", 0.3679, 0.4455, 0.6284], ["O", 0.0872, 0.1624, 0.7004], ["Si", 0.2602, 0.5752, 0.8863], ["O", 0.5454, 0.878, 0.787], ["O", 0.799, 0.2186, 0.4803], ["O", 0.8355, 0.5915, 0.8013], ["O", 0.6601, 0.5465, 0.6124], ["O", 0.0735, 0.6801, 0.6902], ["Si", 0.9254, 0.344, 0.8258], ["O", 0.8325, 0.3749, 0.9865], ["O", 0.0402, 0.6277, 0.8155], ["O", 0.3311, 0.7327, 0.5725], ["O", 0.4329, 0.8492, 0.4611], ["O", 0.2693, 0.8341, 0.9524], ["O", 0.9123, 0.1597, 0.6485], ["O", 0.7906, 0.4596, 0.5619], ["O", 0.9075, 0.9702, 0.6162], ["Si", 0.5729, 0.7829, 0.9032], ["O", 0.8439, 0.6128, 0.6682], ["O", 0.0837, 0.991, 0.4856], ["O", 0.5048, 0.1267, 0.6283], ["O", 0.0148, 0.3478, 0.9511], ["O", 0.016, 0.4749, 0.6805], ["Si", 0.0504, 0.3185, 0.5848], ["O", 0.1729, 0.6375, 0.5546], ["Si", 0.1513, 0.7548, 0.6638], ["Al", 0.1402, 0.3508, 0.5078], ["O", 0.3281, 0.5704, 0.7821], ["Si", 0.4278, 0.2272, 0.638], ["Si", 0.5757, 0.5852, 0.6449], ["O", 0.1326, 0.0574, 0.6293], ["O", 0.6357, 0.4663, 0.9148], ["O", 0.368, 0.4126, 0.7336], ["Al", 0.045, 0.9458, 0.6102], ["Si", 0.2921, 0.9289, 0.706], ["Si", 0.339, 0.3557, 0.4949], ["O", 0.3687, 0.5668, 0.8621], ["Si", 0.3904, 0.889, 0.9502], ["O", 0.5711, 0.4626, 0.5517], ["O", 0.2452, 0.2602, 0.8351], ["O", 0.0296, 0.3899, 0.4811], ["O", 0.6476, 0.1555, 0.9776], ["Si", 0.56, 0.5489, 0.9385], ["O", 0.8569, 0.2608, 0.8521], ["O", 0.7161, 0.4554, 0.8443], ["Si", 0.0101, 0.913, 0.8995], ["O", 0.4013, 0.902, 0.7294], ["Si", 0.5179, 0.7919, 0.8204], ["O", 0.0977, 0.1319, 0.9688], ["O", 0.1867, 0.8222, 0.5123], ["O", 0.8507, 0.4158, 0.6332], ["Si", 0.4762, 0.0136, 0.6048], ["O", 0.7328, 0.0972, 0.6071], ["Si", 0.5202, 0.8555, 0.7411], ["O", 0.5443, 0.6622, 0.8064], ["Si", 0.7242, 0.9171, 0.6955], ["Si", 0.0382, 0.5569, 0.8538], ["Al", 0.6122, 0.6337, 0.7603], ["O", 0.9164, 0.5427, 0.9515], ["O", 0.0915, 0.0166, 0.9051], ["O", 0.9557, 0.9706, 0.784], ["O", 0.8276, 0.3932, 0.9098], ["O", 0.0108, 0.4508, 0.5842], ["O", 0.0953, 0.9488, 0.5637], ["O", 0.2721, 0.5231, 0.9298], ["O", 0.844, 0.3817, 0.7919], ["O", 0.3048, 0.5129, 0.596], ["O", 0.3905, 0.7723, 0.8288], ["O", 0.1593, 0.5158, 0.8649], ["O", 0.198, 0.3945, 0.7802], ["O", 0.1296, 0.2871, 0.5506], ["O", 0.5376, 0.7831, 0.5242], ["O", 0.609, 0.9284, 0.7177], ["O", 0.5505, 0.0306, 0.5674], ["O", 0.2194, 0.0131, 0.7309], ["Si", 0.8326, 0.0634, 0.6359], ["Si", 0.6125, 0.8182, 0.6281], ["Si", 0.6549, 0.1168, 0.5714], ["O", 0.8375, 0.8732, 0.9889], ["Si", 0.345, 0.4088, 0.9387], ["O", 0.4584, 0.2786, 0.6789], ["O", 0.1659, 0.1763, 0.7725], ["Si", 0.6588, 0.766, 0.5432], ["O", 0.0948, 0.2813, 0.6253], ["O", 0.7381, 0.1566, 0.9037], ["Si", 0.0813, 0.9078, 0.5214], ["O", 0.8748, 0.7403, 0.9422], ["O", 0.9942, 0.8866, 0.8548], ["O", 0.0887, 0.8363, 0.6365], ["O", 0.5449, 0.0752, 0.9159], ["O", 0.6908, 0.6389, 0.5436], ["O", 0.4614, 0.4668, 0.9497], ["O", 0.9594, 0.4514, 0.8512], ["Si", 0.8835, 0.4062, 0.5886], ["Si", 0.7979, 0.8653, 0.9429], ["O", 0.6528, 0.4993, 0.7739], ["O", 0.3445, 0.0089, 0.5962], ["O", 0.3547, 0.1417, 0.8858], ["O", 0.5356, 0.6484, 0.4651], ["O", 0.2447, 0.2601, 0.4822], ["O", 0.6664, 0.817, 0.5853], ["O", 0.3565, 0.0221, 0.9483], ["Al", 0.0504, 0.1753, 0.6534], ["Si", 0.8545, 0.8716, 0.4955], ["Si", 0.8868, 0.4829, 0.6704], ["Si", 0.3481, 0.3277, 0.6994], ["Si", 0.255, 0.7254, 0.5336], ["Si", 0.2722, 0.4806, 0.7561], ["O", 0.9905, 0.5608, 0.7472], ["O", 0.4495, 0.8675, 0.9897], ["O", 0.65, 0.085, 0.4593], ["O", 0.0374, 0.287, 0.8138], ["O", 0.3169, 0.9956, 0.6669], ["Si", 0.6628, 0.0987, 0.9354], ["O", 0.2232, 0.6992, 0.8977], ["Si", 0.1763, 0.7509, 0.9362], ["O", 0.7851, 0.6007, 0.8939], ["Si", 0.7542, 0.5848, 0.7021], ["Si", 0.2706, 0.2437, 0.879], ["O", 0.4296, 0.23, 0.9498]]}, "definitions": "The barrier for holes is the channel's valence edge less the insulator's, and that for electrons is the insulator's conduction edge less the channel's. By our own rule, the glass's valence edge passes over one filled level for every 20 anions, which in oxides usually puts it 0.2 to 0.7 eV under the highest, and with nitrogen can put it further. Its conduction edge passes over up to as many empty levels that are spread over fewer than ten atoms.", "run_times": ["r²SCAN and HSE06 on the channel's crystal in our DFT code (8 atoms): 52 s on 16 vCPUs (AMD EPYC).", "melt, quench and vibrations of the glass with PET-MAD, 6 runs (118 atoms): 2,426 to 2,746 s each on 4 vCPUs (AMD EPYC).", "r²SCAN relaxation of the glass in our DFT code, 6 runs (118 atoms): 82 to 181 s each on 16 vCPUs (AMD EPYC, Intel Xeon).", "levels of the glass in our DFT code, once with HSE06 and twice with dielectric-dependent PBE0, 6 runs (118 atoms): 219 to 574 s each on 16 vCPUs (AMD EPYC, Intel Xeon).", "melt and quench of the insulator on the channel with PET-MAD, 10 runs (274 atoms): 882 to 1,905 s each on 16 vCPUs (AMD EPYC, Intel Xeon).", "r²SCAN relaxation of the stack in our DFT code, 10 runs (274 atoms): 274 to 834 s each on 16 vCPUs (AMD EPYC, Intel Xeon)."]}